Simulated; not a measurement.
{"formula": "C14H14N2NiO5S2", "space_group": "P-1", "property": "magnetic ground state among collinear orders", "method": {"name": "r²SCAN+rVV10", "program": "dft", "known_error": "On insulators without a U in our tests, it told rightly whether a magnet has a net moment or is an antiferromagnet in 124 of 135, missed measured ordered moments by 0.4 μB on average, and gave an order to 9 of 22 that really have none. Its competing phases and elements may have used any of our builds. Put on one zero, their energies agreed within 0.13 meV per atom in nine of ten, but about one magnetic run in fifty ended in another state."}, "notes": ["The moments are spins alone, and a site's is that within a sphere whose radius is about 0.4 of its atom's shortest bond.", "A label such as N1 counts that element's sites, in the structure's order.", "Without a U, the gap in r²SCAN+rVV10 of a compound with moments on an open d shell can be several times too narrow."], "caution": "Some of these results are doubtful; see the notes after them.", "structure": {"cell": {"a": 8.06, "b": 10.137, "c": 10.72, "alpha": 67.05, "beta": 70.96, "gamma": 86.67}, "sites": [["N", "2i", 0.1166, 0.1223, 0.1663], ["N", "2i", 0.1347, 0.5484, 0.7286], ["H", "2i", 0.0817, 0.5086, 0.308], ["H", "2i", 0.0548, 0.3048, 0.6106], ["H", "2i", 0.12, 1.0008, 0.3714], ["H", "2i", 0.123, 0.2234, 0.9566], ["H", "2i", 0.1613, 0.0873, 0.6064], ["H", "2i", 0.1864, 0.521, 0.0343], ["H", "2i", 0.2649, 0.8018, 0.3146], ["H", "2i", 0.2615, 0.0331, 0.8806], ["H", "2i", 0.2687, 0.4241, 0.1533], ["H", "2i", 0.3478, 0.0677, 0.4773], ["H", "2i", 0.3697, 0.5856, 0.7548], ["H", "2i", 0.474, 0.9154, 0.8048], ["H", "2i", 0.4821, 0.2649, 0.1615], ["H", "2i", 0.5266, 0.409, 0.6728], ["Ni", "2i", 0.0068, 0.7111, 0.7828], ["C", "2i", 0.0528, 0.4691, 0.6876], ["C", "2i", 0.1309, 0.364, 0.641], ["C", "2i", 0.1558, 0.0047, 0.2634], ["C", "2i", 0.156, 0.1276, 0.0328], ["C", "2i", 0.2198, 0.256, 0.3936], ["C", "2i", 0.2359, 0.8928, 0.231], ["C", "2i", 0.2338, 0.0195, 0.991], ["C", "2i", 0.2597, 0.7758, 0.8356], ["C", "2i", 0.2784, 0.8989, 0.091], ["C", "2i", 0.2755, 0.1469, 0.5154], ["C", "2i", 0.3013, 0.5217, 0.7238], ["C", "2i", 0.3056, 0.3381, 0.6341], ["C", "2i", 0.3906, 0.4202, 0.6774], ["C", "2i", 0.4184, 0.8047, 0.87], ["O", "2i", 0.072, 0.221, 0.3923], ["O", "2i", 0.1357, 0.6835, 0.9314], ["O", "2i", 0.2161, 0.4226, 0.0822], ["O", "2i", 0.2577, 0.8384, 0.7098], ["O", "2i", 0.3206, 0.3645, 0.3041], ["S", "2i", 0.3878, 0.7578, 0.0561], ["S", "2i", 0.4257, 0.2145, 0.5727]], "relaxed_in": "r²SCAN+rVV10", "starting_structure": "a measured one from the Crystallography Open Database"}, "values": {"magnetic_order": "antiferromagnetic", "kind_of_order_is_decided_in_this_method": false, "net_moment_μB_per_formula_unit": 0.0, "site_moments_μB": {"N1": [0.04, -0.04], "N2": [0.04, -0.04], "Ni": [1.64, -1.64], "O1": [0.04, -0.04], "O2": [0.04, -0.04], "O4": [0.03, -0.03]}, "list_of_orders": [{"order": "spins opposed in all of the Ni–Ni pairs at 4.92 Å, all at 6.61 Å, none at 8.06 Å and none at 8.71 Å", "energy_meV_per_magnetic_atom": -0.2}, {"order": "spins opposed in all of the Ni–Ni pairs at 4.92 Å, all at 6.61 Å, all at 8.06 Å and none at 8.71 Å", "energy_meV_per_magnetic_atom": -0.1}, {"order": "spins opposed in all of the Ni–Ni pairs at 4.92 Å, none at 6.61 Å, none at 8.06 Å and none at 8.71 Å", "energy_meV_per_magnetic_atom": -0.1}, {"order": "the ground state's order (spins opposed in all of the Ni–Ni pairs at 4.92 Å, all at 6.61 Å, none at 8.06 Å and all at 8.71 Å)", "energy_meV_per_magnetic_atom": -0.1}, {"order": "parallel spins", "energy_meV_per_magnetic_atom": 0}]}, "ground_state": {"method": "r²SCAN+rVV10", "program": "dft", "energy_above_hull_meV_per_atom": 205}, "notes_on_the_results": {"notes": ["By their coarse meshes of k-points, the list's energies can be several meV off.", "The lowest orders that were compared lie within 1 meV per magnetic atom of each other, so in this method the crystal would order only below about 10 K, if at all, unless other pairs of spins couple more strongly.", "The magnetic order is undecided, since the lowest states are too close to rank with confidence. One of them has a net moment of 2.0 μB per formula unit, and the values are for another. Spins are opposed in all of the Ni–Ni pairs at 4.92 Å and in all at 6.61 Å. The spins form alternating (001) layers, 4.0 to 5.3 Å apart.", "This is the lowest state found from 17 collinear starts. The list's distances and energies, per Ni, are from rougher runs with fewer k-points, on the structure relaxed from parallel spins. With the full k-points, and relaxed only where that promised a gain, this state lies 0.1 meV per Ni below parallel spins. Relaxing this order promised next to no gain, so its structure is the one to which the parallel start relaxed. The list leaves out further states, from −0.1 up."]}}